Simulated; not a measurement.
{"formula": "Gd5Fe2B6", "space_group": "R-3m", "property": "surface energy and work function", "of": {"face": "(0 1 -1 2)", "terminations": ["Gd, with GdB2 at 0.73 Å beneath it as cut", "Fe, with 2 B at 0.41 Å beneath it as cut"]}, "method": {"name": "r²SCAN on a slab", "program": "dft", "known_error": "In our r²SCAN tests on four faces of Fe and Ni, work functions were 0.25 to 1.0 eV too low, and Fe's mean surface energy matched measurement; other magnets' are untested."}, "notes": ["The slab was started in the crystal's magnetic order, and no other was tried at the face.", "The surface stress is rough: in our test on one face of a metal, it went from 0.8 to 1.9 N/m with the mesh and the thickness.", "The moments are sizes, for each element's outermost atoms, however deep those lie. Each is within a sphere whose radius is about 0.4 of its atom's shortest bond, so a change in that bond at the face changes the value by that alone.", "The cut breaks 17.2 Gd–Gd (3.13 to 3.71 Å), 12.9 Gd–B (2.70 Å), 12.9 Gd–Fe (2.87 to 3.25 Å), 4.3 B–B (1.81 Å) and 4.3 Fe–B (2.13 Å) bonds per nm², for the two new faces together.", "The slab's two sides differ, so its energy and stress are their means, and any pair of numbers is in the order of the terminations.", "The slab is bare and stoichiometric. A learned potential (PET-OMat, with Tb for Gd) chose its cut and starting positions, from which r²SCAN relaxed it, with its middle held. A reconstruction may have been missed, and no other thickness was tried.", "The remaining notes are on the crystal's structure and ground state.", "r²SCAN can give a metal moments that are too large, or that the real one lacks, and can choose the wrong order."], "structure": {"cell": {"a": 5.421, "c": 23.984}, "sites": [["Gd", "3a", 0, 0, 0], ["Gd", "6c", 0, 0, 0.2501], ["Gd", "6c", 0, 0, 0.4165], ["Fe", "6c", 0, 0, 0.1196], ["B", "18g", 0.333, 0, 0.5]], "relaxed_in": "r²SCAN", "starting_structure": "a calculated one from the Open Quantum Materials Database", "slab": {"atoms": 39, "thickness_A": 13.1, "surface_cell": {"a": 5.42, "b": 8.59, "gamma": 90.0}}}, "values": {"mean_surface_energy_J_per_m2": 1.62, "work_function_eV": [2.5, 3.59], "mean_tensile_surface_stress_averaged_over_directions_N_per_m": 1.4, "outer_atoms_move_out_from_slab_middle_A": [{"Gd": 0.11}, {"Fe": -0.07}], "moment_within_spheres_of_topmost_atoms_μB": [{"Gd": 7.09, "Fe": 1.37}, {"Gd": 7.1, "Fe": 2.64}], "their_moment_within_spheres_in_the_crystal_μB": [{"Gd": 7.15, "Fe": 1.71}, {"Gd": 7.15, "Fe": 1.71}]}, "ground_state": {"method": "r²SCAN", "program": "dft", "energy_above_hull_meV_per_atom": 0, "magnetic_order": "ferrimagnetic"}, "notes_on_the_results": {"notes": ["Another cut of this face gives 1.65 J/m², as the mean of its two sides."]}, "run_times": {"this_property": ["The learned potential PET-OMat, first guess at the structure, which DFT may not use (13 atoms): 9 s on 4 vCPUs (AMD EPYC).", "The learned potential PET-OMat, screening and relaxations of candidate slabs, 3 runs (at most 96 atoms): from 78 s (1 face) to 5.8 min (14 faces) on 16 vCPUs (AMD EPYC), summing to 8.5 min.", "r²SCAN relaxation in a fixed cell, 5 runs (spin-polarised, cell with vacuum): from 88 s (26 atoms, 49 k-points, 5 steps) to 14 min (78 atoms, 20 k-points, 7 steps) on 16 vCPUs, summing to 38 min.", "r²SCAN relaxation in a fixed cell (78 atoms, 20 k-points, spin-polarised, cell with vacuum, 11 steps): 30 min on 32 vCPUs (Intel Xeon).", "r²SCAN single point, 12 runs (spin-polarised): from 64 s (13 atoms, 900 k-points) to 26 min (78 atoms, 35 k-points, cell with vacuum) on 16 vCPUs, summing to 1.7 h.", "Together these used 55 vCPU-hours.", "These runs were for 6 cuts of its faces together."]}}